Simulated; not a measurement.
{"formula": "EuPO4", "space_group": "P2_1/c", "property": "the elastic constants, and the bulk, shear and Young's moduli", "method": {"name": "small strains, starting from the crystal as relaxed in vdW-DF3-opt2", "program": "VASP 6.6.1", "run_in": "vdW-DF3-opt2", "as_run": ["VASP strained the relaxed crystal, in vdW-DF3-opt2."], "in_general": "The cell is strained slightly along each independent direction, its atoms are relaxed, and the elastic constants are read from the stresses, in the ground state's own method and magnetic order. The moduli are Hill's means for a dense polycrystal at 0 K. They say how a perfect crystal gives at first, and nothing of when it yields or breaks. Our DFT code, VASP or ABINIT gives the forces and stresses, and our own scripts fit the constants to them. Outside our DFT code they also relax the atoms, and they correct VASP's stress for its cutoff.", "caveats": ["The ground state's runs didn't search the filling of the open d or f shell, so a state of lower energy, perhaps with a gap, may have been missed."]}, "notes": ["VASP strained the relaxed crystal, in vdW-DF3-opt2."], "structure": {"cell": {"a": 6.388, "b": 6.923, "c": 8.076, "beta": 126.36}, "sites": [["Eu", "4e", 0.1805, 0.1584, 0.2807], ["P", "4e", 0.31, 0.6636, 0.1961], ["O", "4e", 0.1176, 0.6634, 0.6161], ["O", "4e", 0.1897, 0.505, 0.251], ["O", "4e", 0.3374, 0.6048, 0.0247], ["O", "4e", 0.4078, 0.2132, 0.1228]], "relaxed_in": "vdW-DF3-opt2", "starting_structure": "a measured one from the Crystallography Open Database"}, "values": {"bulk_modulus_in_GPa": null, "shear_modulus_in_GPa": null, "Young's_modulus_in_GPa": null}, "notes_on_the_results": {"notes": ["Stiffness: no result. A strained cell's calculation didn't finish."]}, "run_times": {"this_calculation": ["The learned potential PET-OMat, finite-difference Hessian to precondition DFT's relaxation, 6 runs (24 atoms): 11 to 16 s each on 4 vCPUs (AMD EPYC), summing to 80 s.", "VASP, vdW-DF3-opt2 relaxation in a fixed cell for the elastic constants, 4 runs (24 atoms, 448 k-points, spin-polarised, 3 steps): 1.9 to 2.6 h each on 32 vCPUs, summing to 8.9 h.", "VASP, vdW-DF3-opt2 relaxation in a fixed cell for the elastic constants, unfinished (24 atoms, 448 k-points, spin-polarised): 5.0 h on 32 vCPUs (AMD EPYC).", "Together these used 446 vCPU-hours."]}}